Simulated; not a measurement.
{"formula": "GaP", "space_group": "F-43m", "property": "Seebeck coefficient against doping and temperature", "of": {"carriers": "holes"}, "method": {"name": "Boltzmann equation at a constant relaxation time, on HSE06's bands with spin–orbit coupling, as our own script fitted them to its levels and r²SCAN's", "program": "The DFT code and BoltzTraP2 26.3.1", "known_error": "In our only tests with gaps over 1 eV in r²SCAN, on three oxides and TiCoSb, whose gaps reach 2.2 eV, it fell short of all 14 measured coefficients, typically by a third."}, "notes": ["BoltzTraP2 interpolated the bands from 364 k-points that symmetry leaves distinct, and misses further points near the edges by about 1 meV.", "Each mass is that of one parabolic band with as many holes and the same conductivity or Seebeck coefficient.", "While one sign of carrier conducts, the coefficient depends on how the relaxation time changes with energy, and not on its length. The second set of values has scattering in proportion to the density of states, which in doped crystals missed measurements by more, nearly always falling short, and sometimes had the wrong sign.", "The highest power factor is sought among the dopings of 10¹⁷ to 10²¹ per cm³ that give the coefficient the carriers' own sign, and leave the Fermi level within 0.5 eV of the gap.", "Doping only moves the Fermi level in the static crystal's bands, which is crude at 10²¹ per cm³. Phonon drag and polarons are left out, and whether the crystal can be so doped or so heated isn't calculated.", "The remaining notes are on the crystal's structure and ground state.", "The gap in r²SCAN is typically 20 to 30% too narrow, by our tests."], "structure": {"cell": {"a": 5.451}, "sites": [["Ga", "4a", 0, 0, 0], ["P", "4c", 0.25, 0.25, 0.25]], "relaxed_in": "r²SCAN", "starting_structure": "a measured one from the Crystallography Open Database"}, "values": {"net_doping_per_cm3": [1e+18, 1e+19, 1e+20, 1e+21], "seebeck_coefficient_microvolt_per_K": {"300 K": [502, 310, 147, 42], "600 K": [616, 419, 231, 80], "900 K": [675, 477, 283, 114]}, "seebeck_coefficient_with_scattering_by_density_of_states_microvolt_per_K": {"300 K": [411, 224, 92, 26], "600 K": [538, 342, 169, 51], "900 K": [606, 409, 222, 76]}, "conductivity_over_relaxation_time_1e18_per_ohm_m_s": {"300 K": [0.06, 0.6, 5.9, 60], "600 K": [0.06, 0.6, 6.0, 59], "900 K": [0.059, 0.59, 5.9, 58]}, "fermi_level_below_the_valence_band_top_eV": {"300 K": [-0.08, -0.01, 0.07, 0.29], "600 K": [-0.22, -0.1, 0.03, 0.28], "900 K": [-0.39, -0.21, -0.02, 0.26]}, "conductivity_mass_in_electron_masses": {"300 K": [0.47, 0.47, 0.48, 0.47], "600 K": [0.47, 0.47, 0.47, 0.48], "900 K": [0.47, 0.47, 0.48, 0.48]}, "seebeck_mass_in_electron_masses": {"300 K": [1.1, 1.1, 1.3, 1.4], "600 K": [1.3, 1.3, 1.3, 1.4], "900 K": [1.4, 1.4, 1.4, 1.4]}, "highest_power_factor_over_relaxation_time_1e10_W_per_m_K2_s": {"300 K": 14, "600 K": 42, "900 K": 76}, "doping_at_that_power_factor_per_cm3": {"300 K": 2e+20, "600 K": 5e+20, "900 K": 7e+20}, "seebeck_coefficient_at_that_power_factor_microvolt_per_K": {"300 K": 100, "600 K": 123, "900 K": 133}, "gap_of_these_bands_eV": 2.23}, "ground_state": {"method": "r²SCAN", "program": "dft", "energy_above_hull_meV_per_atom": 0, "magnetic_order": "none"}, "notes_on_the_results": {"notes": ["The bands are r²SCAN's, corrected by a fit to HSE06's own levels at 58 k-points. Near the edges the fit misses a point that is left out of it by about 2 meV, on average.", "The bands have a gap of 2.23 eV, against a gap of 1.82 eV in r²SCAN with spin–orbit coupling.", "Within 0.3 eV of their top, the valence bands have maxima at Γ (one valley, shared by 2 bands) and at Γ (one valley, 0.09 eV lower)."]}, "run_times": {"this_property": ["r²SCAN+SOC single point with band energies, 5 runs (2 atoms, 6×6×6 k-mesh): from 4 s (bands at 29 k-points) to 14 s (bands at 147 k-points) on 4 vCPUs (AMD EPYC), summing to 41 s.", "Gaussian-process model of a hybrid's correction to the bands, 3 runs: 2 s each on 4 vCPUs (AMD EPYC), summing to 6 s.", "HSE06+SOC single point with band energies, 2 runs (2 atoms, 5×5×5 k-mesh, light settings): 60 s (bands at 20 k-points) and 76 s (bands at 28 k-points) on 16 vCPUs (AMD EPYC).", "BoltzTraP2, band interpolation and Boltzmann transport (2 atoms, 10 bands, 364 irreducible k-points): 46 s on 4 vCPUs (AMD EPYC).", "BoltzTraP2, band interpolation and search for valleys (2 atoms, 10 bands, 364 irreducible k-points): 61 s on 4 vCPUs (AMD EPYC).", "Together these used 47 vCPU-minutes."]}}